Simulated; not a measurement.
{"formula": "EuAuIn4", "space_group": "Cmcm", "property": "magnetic moments under pressure", "method": {"name": "r²SCAN, from cells of slightly less and more volume with the shape and atoms relaxed, at 0 K", "program": "dft", "known_error": "In our tests of r²SCAN on three strongly magnetic metals, the net moment's fall with pressure was within 12% of the measured one in two of them, but three times too small in YFe₂, and in 29 crystals whose d ln m/d ln V was 1 or more, another meta-GGA found no magnetic order in half, and typically differed by a factor of two in the rest."}, "notes": ["The values leave out spin–orbit coupling.", "The remaining notes are on the crystal's structure and ground state.", "r²SCAN puts Eu's filled 4f levels too high, which narrows the gap of a compound of divalent Eu or closes it, and its volume can be 5% too small.", "r²SCAN can choose the wrong magnetic order in a metal."], "values": {"log_moment_slope_with_log_volume": 0.02, "hydrostatic_bulk_modulus_GPa": 55.7}, "structure": {"cell": {"a": 4.609, "b": 17.122, "c": 7.577}, "sites": [["Eu", "4c", 0, 0.3758, 0.25], ["Au", "4c", 0, 0.7252, 0.25], ["In", "4a", 0, 0, 0], ["In", "4c", 0, 0.5632, 0.25], ["In", "8f", 0, 0.1792, 0.0485]], "relaxed_in": "r²SCAN", "starting_structure": "a measured one from the Crystallography Open Database"}, "ground_state": {"method": "r²SCAN", "program": "dft", "energy_above_hull_meV_per_atom": 0, "magnetic_order": "antiferromagnetic"}, "notes_on_the_results": {"notes": ["With 2% less and more volume (steps of 0.02 in ln V), and the shape and atoms relaxed, in the same magnetic order, the pressure changes by +1.17 and −1.05 GPa, which is a bulk modulus of 55.7 GPa. Each 1% of volume changes a by 0.24%, b by 0.34% and c by 0.42%.", "The integral of the spin density's size, which is 1.21 μB per atom, changes by −0.03% when squeezed and by +0.04% when stretched, so d ln m/d ln V is 0.02."]}, "run_times": {"this_property": ["r²SCAN relaxation in a fixed cell, 11 runs (24 atoms, 180 k-points, spin-polarised): from 3.1 min (2 steps) to 7.2 min (4 steps) on 16 vCPUs (AMD EPYC), summing to 56 min."]}}